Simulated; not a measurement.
{"formula": "GdNpSe4", "space_group": "Imm2", "property": "band gap", "method": {"name": "HSE06, without phonons or spin–orbit coupling", "program": "dft", "known_error": "In our tests HSE06 left no gap in two magnets that are measured to have one of about 1 eV or more."}, "notes": ["The calculation keeps the crystal's symmetry, so it could miss a gap that needs orbitals or charges to order, or atoms to pair.", "The remaining notes are on the crystal's structure and ground state.", "A partly filled 5f shell has several states in r²SCAN, and a calculation can end in one that is up to 0.1 eV per atom above the lowest, with another gap and another ranking of the magnetic orders.", "The ground state's moments on neptunium are the spins alone, without the orbital moments that spin–orbit coupling brings. The real moments on neptunium, and their order, may be quite different, or they may vanish.", "r²SCAN puts the filled 5f levels of neptunium too high and the empty ones too low, which can close a gap.", "r²SCAN+rVV10 can give a metal moments that are too large, or that the real one lacks, and can choose the wrong order."], "caution": "The crystal's structure or ground state is in some doubt; see the notes after the results.", "values": {"band_gap_eV": 0.0}, "structure": {"cell": {"a": 4.055, "b": 5.525, "c": 13.352}, "sites": [["Gd", "2a", 0, 0, 0], ["Np", "2a", 0, 0, 0.2846], ["Se", "2b", 0, 0.5, 0.3503], ["Se", "2b", 0, 0.5, 0.9349], ["Se", "4d", 0, 0.2525, 0.645]], "relaxed_in": "r²SCAN+rVV10", "starting_structure": "a calculated one, made by putting other elements into a structure from the Materials Project or the Crystallography Open Database and relaxing it with the learned potential PET-OMat"}, "ground_state": {"method": "r²SCAN+rVV10", "program": "dft", "energy_above_hull_meV_per_atom": 33, "band_gap_eV": 0.0, "band_gap_with_spin_orbit_eV": 0.0, "magnetic_order": "antiferromagnetic"}, "notes_on_the_results": {"notes": ["The remaining notes are on the crystal's structure and ground state.", "In its magnetic order, a distortion strains the crystal by up to 0.4% and shifts atoms by up to 0.02 Å, which is averaged out in the structure that is given."]}, "run_times": {"this_property": ["HSE06 single point with band energies (12 atoms, 60 k-points, bands at 11 k-points, spin-polarised): 2.0 h on 16 vCPUs (Intel Xeon).", "HSE06 single point with band energies (12 atoms, 60 k-points, bands at 11 k-points, spin-polarised): 41 min on 32 vCPUs (Intel Xeon).", "PBEsol+U single point, 4 runs (12 atoms, 12 k-points, spin-polarised): 47 s to 2.9 min each on 4 vCPUs (Intel Xeon), summing to 8.0 min.", "PBEsol+U search for the lowest filling of the orbitals (12 atoms, 12 k-points, spin-polarised, light settings): 7.8 min on 4 vCPUs (Intel Xeon).", "Together these used 55 vCPU-hours."]}}